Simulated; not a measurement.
{"formula": "Ta6W", "space_group": "C2/m", "property": "optical response and colour of a metal", "method": {"name": "r²SCAN", "program": "dft", "known_error": "In our tests on 21 metals, its reflectance near 633 nm missed the measured one by 4 percentage points in the median, but by 19 to 28 in copper, TiN and AuAl₂, and in an earlier test by 38 in VN."}, "notes": ["The spectrum is that of independent particles, without local fields or spin–orbit coupling. The free electrons' damping isn't calculated, but taken as 0.1 eV. The transitions between bands are smeared by 0.1 eV, and their lifetimes, which would smooth peaks and dips, are left out.", "A reflectance is a flat surface's at normal incidence, and the colour is that of its mirror reflection in daylight. They and ε are means over polarisations. The film is free-standing and has that mean ε, and the sunlight is AM1.5G. The sphere is far smaller than the wavelength, and a value for a range is a mean over photon energy. The dip is the lowest clear local minimum from 390 to 750 nm, and its place is only rough.", "The lowest plasmon is taken as the first energy at which ε₁ rises through zero with an ε₂ under 2, or under 5 if that zero is sharp. The strongest peak of energy loss can lie far higher. Over 8 eV ε₁ often grazes zero, so the plasmon can be many eV wide, and another zero could have counted. Its energy hasn't been tested against measurement."], "caution": "The crystal's structure or ground state is in some doubt; see the notes after the results.", "structure": {"cell": {"a": 10.393, "b": 3.265, "c": 7.381, "beta": 98.26}, "sites": [["Ta", "4i", 0.1432, 0, 0.4326], ["Ta", "4i", 0.2932, 0, 0.8603], ["Ta", "4i", 0.4287, 0, 0.278], ["W", "2a", 0, 0, 0]], "relaxed_in": "r²SCAN", "starting_structure": "a guess, made by putting other elements into another crystal's structure, and relaxing or resizing it with learned potentials"}, "values": {"unscreened_plasma_energy_of_free_electrons_eV": 6.8, "least_unscreened_plasma_energy_over_polarisations_eV": 5.9, "polarisation_of_plasmon_and_onset": "in the direction in which the crystal conducts best", "lowest_plasmon_eV": 23.06, "interband_onset_eV": null, "reflectance_percent": {"450 nm": 45, "550 nm": 44, "633 nm": 47, "650 nm": 49}, "permittivity_at_633_nm": {"ε1": -1.2, "ε2": 11}, "dip_in_reflectance": {"wavelength_nm": 540, "reflectance_percent": 43}, "interband_ε2": {"0.5 eV": 92, "0.75 eV": 36, "1 eV": 17, "1.25 eV": 11, "1.5 eV": 9.4, "2 eV": 11, "3 eV": 16, "5 eV": 15}, "plasmonic_quality_−ε1/ε2_at_633_nm": 0.1, "colour_CIELAB": {"L*": 72, "a*": 2, "b*": -1, "C*": 3}, "sunlight_absorbed_by_an_opaque_piece_percent": 34, "daylight_through_a_10_nm_film_percent": 33, "width_of_hyperbolic_range_eV": 0.0, "absorption_of_a_small_sphere_in_water_um2_per_um3": {"400 to 700 nm": 16, "700 to 1350 nm": 5.3}, "mean_interband_ε2_from_800_to_2500_nm": 27}, "ground_state": {"method": "r²SCAN", "program": "dft", "energy_above_hull_meV_per_atom": 7, "magnetic_order": "none"}, "notes_on_the_results": {"notes": ["The free electrons' plasma energy is 6.80 eV (7.8 along b, 6.5 at 12° from c and 5.9 at 20° from a). The plasmon is given for light polarised in the direction in which the crystal conducts best. That polarisation's ε₁ first rises through zero at 2.04 eV, but with an ε₂ of 12 that is too damped to count as a plasmon. The lowest zero that is sharp, or has little loss, is the plasmon at 23.06 eV.", "Up to 8 eV, the mean ε₂ of the transitions between bands has local peaks of 17 at 3.3 eV and 20 at 5.7 eV. For light polarised in the direction in which the crystal conducts best, the ε₂ of the transitions between bands is already over 1 at 0.3 eV, the lowest energy that is looked at, so no onset is given. A clear window, in which it stays under 1 just above the plasmon, is looked for only where the plasmon lies under 5 eV.", "At 633 nm, depending on the polarisation, the reflectance runs from 46 to 48%, a contrast of 2 points.", "Between 0.5 and 5 eV, a small sphere of it in water absorbs with its most prominent peak at 1.85 eV, where its cross-section for each volume is 18 μm² per μm³ and ε is −3.6 + 10i for the polarisation that absorbs most. By 5 eV that cross-section has risen further, to 28. The sphere's plasmon needs ε₁ near −3.5 and a small ε₂.", "From 1.99 eV to 2.06 eV, ε₁ is negative for one polarisation and positive for another. But to count as hyperbolic it has to be larger in size than ε₂ in both, and no such range is 0.05 eV wide. Within that stretch it comes nearest at 2.03 eV, where ε is −0.62 + 12i at 4° from a and 0.52 + 13i nearly perpendicular to the ab plane.", "The remaining notes are on the crystal's structure and ground state.", "Learned potentials relaxed some other structures of this formula and put them higher, and DFT didn't calculate them, so one may still be lower."]}, "run_times": {"this_property": ["r²SCAN single point with independent-particle optics (7 atoms, 480 k-points, 72 empty bands): 22 min on 4 vCPUs (AMD EPYC)."]}}